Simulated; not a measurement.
{"formula": "Rb3CaCd2F9", "space_group": "P-3m1", "property": "refractive index and optical absorption", "method": {"name": "r²SCAN by independent particles, moved to HSE06's gap, without excitons, local fields, phonons or spin–orbit coupling", "program": "dft", "known_error": "In our tests on 54 crystals with direct gaps over 1.2 eV, it missed the refractive index measured below the gap by 3% on average, while Abbe numbers were about a quarter too high, and absorption near the edge was often only half the measured."}, "notes": ["The onsets rest on HSE06's gap, which is too narrow in such halides, and leave out excitons, which lower a real edge and so take back part of that error. In our tests on five, that gap lay from 1.5 eV under the measured edge of absorption to 0.3 above it.", "The remaining notes are on the crystal's structure and ground state.", "The gap of a halide in r²SCAN is typically 25 to 35% too narrow, by our tests."], "values": {"refractive_index_at_long_wavelengths": 1.48, "electronic_permittivity": 2.18, "refractive_index_at_589_nm": 1.48, "birefringence_at_long_wavelengths": 0.0, "birefringence_at_589_nm": 0.0, "abbe_number": 84, "onset_of_direct_absorption_at_1_per_μm_eV": 7.01, "onset_above_band_gap_eV": 0.66, "onset_of_direct_absorption_at_10_per_μm_eV": 7.74, "direct_absorption_at_589_nm_per_μm": 0, "efficiency_of_an_ideal_solar_cell_0.5_μm_thick_by_direct_absorption_percent": 0.0}, "structure": {"cell": {"a": 6.258, "c": 7.669}, "sites": [["Rb", "1a", 0, 0, 0], ["Rb", "2d", "1/3", "2/3", 0.3276], ["Ca", "1b", 0, 0, 0.5], ["Cd", "2d", "1/3", "2/3", 0.8326], ["F", "3e", 0.5, 0, 0], ["F", "6i", 0.1666, 0.8334, 0.6676]], "relaxed_in": "r²SCAN", "starting_structure": "a calculated one from the Alexandria database"}, "ground_state": {"method": "r²SCAN", "program": "dft", "energy_above_hull_meV_per_atom": 0, "magnetic_order": "none"}, "notes_on_the_results": {"notes": ["Every transition is moved up by 1.30 eV, which makes the least direct gap 6.35 eV, as in HSE06. That is also its band gap.", "The transition across r²SCAN's least direct gap, at Γ, is weak: its Kane energy 2|p|²/m is 0.12 eV, as a mean over polarisations (0.18 across c and 0.00 along c). That is summed over the 2 transitions within about 0.03 eV of the lowest. The first transition at that point whose mean Kane energy is 1 eV or more lies 1.22 eV higher.", "Direct absorption that is under 1 per μm, but can still matter in a thick piece, begins at the least direct gap of 6.35 eV.", "Some polarisation reaches 1 per μm at 6.90 eV, and at 7.49 eV all of them do, a spread of 0.59 eV. By axis, it is first reached at 6.90 eV across c and 7.49 eV along c.", "Up to 13 eV, the mean ε₂, smoothed by 0.1 eV, has peaks of 1.0 at 9.2 eV, 1.0 at 9.8 eV and 2.4 at 12.1 eV."]}, "run_times": {"this_property": ["HSE06 single point with band energies (15 atoms, 18 k-points, bands at 2 k-points): 12 s on 16 vCPUs (AMD EPYC).", "r²SCAN single point with independent-particle optics (15 atoms, 100 k-points, 128 bands, k·p interpolation between the k-points): 40 s on 4 vCPUs (AMD EPYC).", "r²SCAN single point with independent-particle optics (15 atoms, 100 k-points, 1 k-point for the optics, 37 empty bands): 13 s on 4 vCPUs (AMD EPYC).", "Together these used 6.7 vCPU-minutes."]}}